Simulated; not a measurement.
{"formula": "Ca6Sb2AsP", "space_group": "P2_1/c", "property": "point defect", "of": {"defect": "Sb on P's site"}, "method": {"name": "HSE06 supercell at one k-point, with the atoms held where r²SCAN+rVV10 left them after a search in PBEsol, and corrected for its size", "program": "VASP 6.6.1, with our DFT code for the band gap and the permittivities, and pydefect 0.10.1 for the correction", "known_error": "This sort of defect wasn't checked systematically, but donors' levels deeper than 0.1 eV were 0.3 eV from measured ones on average, and anion vacancies' 0.5 eV; it binds localised holes less deeply than our study in r²SCAN, by up to 2 eV in the widest gaps."}, "notes": ["Charges from +2 to −2 were calculated, in a supercell of 60 atoms whose images lie 10.8 Å apart. There, at one mean-value k-point, away from Γ, VASP relaxed 16 defect structures with PBEsol, and then, with r²SCAN+rVV10, the best at each charge that the defect held. A relaxation stops, often at its first step in the second functional, once it is predicted to gain under 4 meV more in the first or 8 meV in the second, and that gain is counted. One that runs out of steps may have up to 50 meV left. The size correction (after Kumagai and Oba) uses a static permittivity of 16 to 28 by axis.", "An electron that might trap itself beside it wasn't sought. Only the nearest neighbours are listed, so longer bonds may be left out.", "The remaining notes are on the crystal's structure and ground state.", "The gap in r²SCAN+rVV10 is typically 20 to 30% too narrow, by our tests."], "caution": "Some of these results are doubtful; see the notes after them.", "values": {"host_band_gap_eV": 1.69, "stable_charges": [2, 0], "further_charges_may_be_stable": true, "transition_levels": [{"charges": "+2/0", "above_valence_band_eV": 0.11, "below_conduction_band_eV": 1.58}]}, "structure": {"cell": {"a": 7.446, "b": 7.862, "c": 12.933, "beta": 125.13}, "sites": [["Ca", "4e", 0.1357, 0.1926, 0.4413], ["Ca", "4e", 0.251, 0.6976, 0.4402], ["Ca", "4e", 0.3712, 0.0525, 0.2526], ["Sb", "4e", 0.2296, 0.0696, 0.7498], ["As", "2a", 0, 0, 0], ["P", "2d", 0.5, 0, 0.5]], "relaxed_in": "r²SCAN+rVV10", "starting_structure": "a calculated one from the Alexandria database"}, "ground_state": {"method": "r²SCAN+rVV10", "program": "our DFT code", "energy_above_hull_meV_per_atom": 13, "magnetic_order": "none"}, "notes_on_the_results": {"notes": ["VASP then ran HSE06 on four of the defect's structures and on the perfect cell, with the atoms held. Those are the states that were stable in r²SCAN or might become so, and the hybrid hasn't tested any other charge. The valence-band top is the perfect cell's highest level, moved by r²SCAN's step from its k-point to the true top, and the gap of 1.7 eV is HSE06's by our DFT code. These values leave out spin–orbit coupling, which narrows the ground state's gap by 0.07 eV.", "As the Fermi level rises through the gap, the defect's charge goes from +2 to 0. (+2/0) lies 0.11 eV above the valence-band top and 1.58 eV below the conduction-band bottom. It takes more than one electron at once, but there the charge +1 lies 0.05 eV higher, so near that a negative U isn't shown. No negative state was found to be stable in the gap.", "Counting from the valence-band top, the study from r²SCAN+rVV10's energies, in the same gap, has (+1/0) at 0.20 eV. That study's energy at a charge of +1 isn't plain r²SCAN's, whose self-interaction tends to spread a carrier. The trapped hole's energy is taken from its orbital, as calculated in the same structure without that carrier.", "At a charge of 0, it has 6 Ca at 2.98 Å, where P had 6 Ca at 2.79 to 2.84 Å. At a charge of +2, it has 6 Ca at 3.00 to 3.20 Å and 1 Sb at 3.04 Å, where P had 6 Ca at 2.79 to 2.84 Å, and lies 0.5 Å off the site, and one Sb atom has moved 0.8 Å towards the defect's site.", "That near the valence-band top, and at so high a charge, (+2/0) may not lie in the gap at all, given the error of the correction for the cell's size."]}, "run_times": {"this_property": ["Our DFT code, r²SCAN single point (20 atoms, 18 k-points): 20 s on 4 vCPUs (AMD EPYC).", "Our DFT code, r²SCAN single point (20 atoms, 72 k-points): 15 s on 16 vCPUs (AMD EPYC).", "Our DFT code, r²SCAN single point with band energies (20 atoms, 18 k-points, bands at 53 k-points): 15 s on 16 vCPUs (AMD EPYC).", "Our DFT code, r²SCAN single point with band energies (20 atoms, 18 k-points, bands at 5 k-points): 20 s on 4 vCPUs (AMD EPYC).", "Our DFT code, HSE06 single point (20 atoms, 24 k-points): 3.8 min on 32 vCPUs (AMD EPYC).", "Our DFT code, r²SCAN single point with band energies (20 atoms, 36 k-points, bands at 4 k-points): 11 s on 16 vCPUs (AMD EPYC).", "Our DFT code, r²SCAN DFPT Γ-point phonons, permittivity and Born charges with their ground state (20 atoms, 36 k-points, further k-points of its own for the field's response): 3.1 min on 16 vCPUs (Intel Xeon).", "pydefect, finite-size charge corrections, 21 runs: 2 to 8 s each on 4 vCPUs (AMD EPYC), summing to 64 s.", "Its runs, timed or not, include those on the perfect crystal, and the semilocal search for the defect's structures."]}}